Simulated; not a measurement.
{"conductor": "ZrSi2 (C49)", "space_group": "Cmcm (63)", "shape": "a free-standing (010) film with both faces ending in Si that, as cut, lies 2.14 Å above the next layer, of Zr", "atoms_in_the_bare_cut's_repeat": "Zr4Si10", "nominal_thickness_nm_at_r²SCAN's_lattice": 1.73, "series": ["The (010) films of ZrSi2 (C49) with both faces ending in Si that, as cut, lies 2.14 Å above the next layer, of Zr", "Conductors' bare films of about 1.8 nm in thickness"], "about": "The ballistic conductance counts the channels that are open along the current, with the atoms at rest. It's the most that this perfect periodic structure could pass, with ideal contacts, and isn't a resistivity: a real line conducts far less once it's longer than a mean free path, and roughness can scatter its surface's states most.", "method": "Plane-wave PAW DFT in VASP, in r²SCAN, PBEsol, RPBE and PBEsol+SOC, at 450 eV, with the datasets Si and Zr_sv, about 15 Å of vacuum and no dipole correction. The structure is r²SCAN's, and in PBEsol and RPBE it's scaled evenly to that method's own bulk volume, without being relaxed again. PBEsol+SOC adds spin–orbit coupling to PBEsol's converged potential, without further self-consistency. The self-consistent run, which gives the work function, has a Gaussian smearing of 0.06 eV, and k-points that span 60 Å or more. In its fixed potential we took the bands and their slopes at 532 k-points in r²SCAN, on a mesh that is 2 times as fine near the Fermi level. Our own script then continued each level linearly across its cell of that mesh, found the chemical potential at 300 K, and averaged the number of open channels over the electrons' energies. The bulk's values are calculated likewise, along the same direction. The nominal thickness is that of a layer that holds the conductor's atoms at the bulk's mean volume for an atom. The excess energy is at 0 K, over as much of the bulk crystal as its atoms make, with the rest as diamond Si. That is a lower bound, as the conductor may form a richer compound before it can stand beside that element. 1 fΩ m² is 10⁻¹⁵ Ω m², and one quantum is 77.5 µS.", "structure_found_by": "It's a flat cut through the crystal. It keeps r²SCAN's bulk lattice along its plane, in the shortest repeat. PBEsol relaxed all its atoms, both as cut and from a shaken start with no symmetry. The shaken one ended no lower, to within 6 meV, so r²SCAN then relaxed the other. Longer repeats and other packings weren't searched, so it needn't be the lowest form, and a real film might reconstruct or break up. r²SCAN's relaxation has 0.1 eV of smearing, and k-points that span 40 Å or more. With those it also tried a start with parallel moments and one with mixed signs. No moment of 0.1 μB stayed that lowers the cell by 3 meV, so the final runs start with no spin.", "tests": "Our sums gave free electrons' exact conductance within 1% in one, two and three dimensions, but they can miscount at a node or a small gap, usually upwards, unless the mesh there is very fine. Several metals' bulk conductances are within about 1% of those that a second code, our DFT code, gave by another method, and CoSi's and CuAl2's within 3%. A finer mesh moved most tested bulks' by at most about 1%. In seven films, of Cu, Ru, Mo, NiAl, MoP, CoSi and NbAs, a cutoff of 600 eV, 5 Å more vacuum, denser k-points or a finer mesh for the bands moved r²SCAN's conductance by at most 1.1%, its excess energy by 0.4% and its work function by 0.03 eV (0.7%). ", "lab_check": "The conductance hasn't been checked against measurements. The work functions missed our check, on 24 clean faces of ten elements, in films of 1.5 nm or more, against Derry, Kern and Worth's recommended values (as arXiv:1902.07811 quotes them). On average r²SCAN's were 0.28 eV (5.9%) off, PBEsol's 0.20 eV (4.2%) and RPBE's 0.41 eV (8.7%), mostly too low, where our mark was 5%. Their changes between faces were 38 to 43% off, against a mark of 35%, though about 89% had the right sign.", "results": {"r²SCAN": {"ballistic_conductance_along": {"[001]": {"in_quanta_of_2e2_over_h_per_nm_of_width": 12.1, "per_area_of_the_cross_section_per_fOhm_m2": 0.539, "the_bulk's_per_fOhm_m2": 0.374, "over_the_bulk's": 1.44, "quanta_with_the_chemical_potential_shifted_by_eV": {"-0.2": 13.4, "-0.1": 13.2, "+0.1": 11.2, "+0.2": 10.6}, "conductivity_over_the_bulk's_if_all_states_had_one_lifetime": 1.2}, "[100]": {"in_quanta_of_2e2_over_h_per_nm_of_width": 12.0, "per_area_of_the_cross_section_per_fOhm_m2": 0.534, "the_bulk's_per_fOhm_m2": 0.332, "over_the_bulk's": 1.61, "quanta_with_the_chemical_potential_shifted_by_eV": {"-0.2": 12.7, "-0.1": 12.3, "+0.1": 11.5, "+0.2": 11.4}, "conductivity_over_the_bulk's_if_all_states_had_one_lifetime": 1.32}}, "density_of_states_at_the_chemical_potential_per_eV_and_atom_of_the_conductor": 0.438, "the_bulk's_density_of_states": 0.206, "work_function_eV": 5.39, "excess_energy_eV_per_atom": 0.255, "excess_energy_per_nominal_surface_J_m2": 2.12}, "PBEsol": {"lengths_scaled_by": 0.9918, "ballistic_conductance_along": {"[001]": {"in_quanta_of_2e2_over_h_per_nm_of_width": 12.1, "per_area_of_the_cross_section_per_fOhm_m2": 0.547, "the_bulk's_per_fOhm_m2": 0.377, "over_the_bulk's": 1.45, "quanta_with_the_chemical_potential_shifted_by_eV": {"-0.2": 13.3, "-0.1": 13.4, "+0.1": 10.8, "+0.2": 10.1}, "conductivity_over_the_bulk's_if_all_states_had_one_lifetime": 1.17}, "[100]": {"in_quanta_of_2e2_over_h_per_nm_of_width": 12.0, "per_area_of_the_cross_section_per_fOhm_m2": 0.539, "the_bulk's_per_fOhm_m2": 0.34, "over_the_bulk's": 1.58, "quanta_with_the_chemical_potential_shifted_by_eV": {"-0.2": 13.0, "-0.1": 12.4, "+0.1": 11.3, "+0.2": 11.4}, "conductivity_over_the_bulk's_if_all_states_had_one_lifetime": 1.26}}, "density_of_states_at_the_chemical_potential_per_eV_and_atom_of_the_conductor": 0.489, "the_bulk's_density_of_states": 0.217, "work_function_eV": 5.31, "excess_energy_eV_per_atom": 0.225, "excess_energy_per_nominal_surface_J_m2": 1.9}, "RPBE": {"lengths_scaled_by": 1.0066, "ballistic_conductance_along": {"[001]": {"in_quanta_of_2e2_over_h_per_nm_of_width": 12.4, "per_area_of_the_cross_section_per_fOhm_m2": 0.549, "the_bulk's_per_fOhm_m2": 0.381, "over_the_bulk's": 1.44, "quanta_with_the_chemical_potential_shifted_by_eV": {"-0.2": 13.3, "-0.1": 13.3, "+0.1": 11.4, "+0.2": 10.6}, "conductivity_over_the_bulk's_if_all_states_had_one_lifetime": 1.21}, "[100]": {"in_quanta_of_2e2_over_h_per_nm_of_width": 12.1, "per_area_of_the_cross_section_per_fOhm_m2": 0.539, "the_bulk's_per_fOhm_m2": 0.341, "over_the_bulk's": 1.58, "quanta_with_the_chemical_potential_shifted_by_eV": {"-0.2": 13.2, "-0.1": 12.4, "+0.1": 11.8, "+0.2": 11.7}, "conductivity_over_the_bulk's_if_all_states_had_one_lifetime": 1.31}}, "density_of_states_at_the_chemical_potential_per_eV_and_atom_of_the_conductor": 0.491, "the_bulk's_density_of_states": 0.232, "work_function_eV": 5.18, "excess_energy_eV_per_atom": 0.214, "excess_energy_per_nominal_surface_J_m2": 1.75}, "PBEsol+SOC": {"lengths_scaled_by": 0.9918, "ballistic_conductance_along": {"[001]": {"in_quanta_of_2e2_over_h_per_nm_of_width": 11.7, "per_area_of_the_cross_section_per_fOhm_m2": 0.529, "the_bulk's_per_fOhm_m2": 0.377, "over_the_bulk's": 1.4, "quanta_with_the_chemical_potential_shifted_by_eV": {"-0.2": 13.2, "-0.1": 13.1, "+0.1": 10.4, "+0.2": 9.78}, "conductivity_over_the_bulk's_if_all_states_had_one_lifetime": 1.13}, "[100]": {"in_quanta_of_2e2_over_h_per_nm_of_width": 11.6, "per_area_of_the_cross_section_per_fOhm_m2": 0.522, "the_bulk's_per_fOhm_m2": 0.34, "over_the_bulk's": 1.54, "quanta_with_the_chemical_potential_shifted_by_eV": {"-0.2": 12.9, "-0.1": 12.2, "+0.1": 11.0, "+0.2": 11.1}, "conductivity_over_the_bulk's_if_all_states_had_one_lifetime": 1.2}}, "density_of_states_at_the_chemical_potential_per_eV_and_atom_of_the_conductor": 0.487, "the_bulk's_density_of_states": 0.218}}, "agreement_on_the_conductance_per_area": {"[001]": {"range_across_methods_as_percent_of_their_mean": 4, "it_is": "above the bulk's in every method"}, "[100]": {"range_across_methods_as_percent_of_their_mean": 3, "it_is": "above the bulk's in every method"}}, "inside_the_film": {"about": "In r²SCAN. The shares of the conductance along [001] weigh each state by its projections on the atoms' spheres, which favour d orbitals.", "layers": 11, "spacings_of_the_top_layers_in_the_bulk_and_here_A": [[2.141, 2.237], [0.807, 0.679], [1.535, 1.58]], "percent_of_the_conductance_by_layer_from_the_top": [["Si2", 18.6], ["Zr", 16.5], ["Si", 2.6], ["Si", 2.0], ["Zr", 8.8], ["Si2", 3.1], ["Zr", 8.8], ["Si", 2.0], ["Si", 2.6], ["Zr", 16.5], ["Si2", 18.6]]}, "structure_in_r²SCAN": {"repeat_A": [[3.664, 0.0, 0.0], [0.0, 3.689, 0.0]], "currents'_directions": {"[001]": [1.0, 0.0, 0.0], "[100]": [0.0, 1.0, 0.0]}, "atoms_A": [["Si", 0.916, 1.844, 7.482], ["Si", 2.748, 3.689, 7.482], ["Zr", 2.748, 1.844, 9.719], ["Si", 0.916, 3.689, 10.399], ["Si", 2.748, 3.689, 11.979], ["Zr", 0.916, 1.844, 12.804], ["Si", 0.916, 3.689, 14.947], ["Si", 2.748, 1.844, 14.953], ["Zr", 2.748, 3.689, 17.096], ["Si", 0.916, 1.844, 17.921], ["Si", 2.748, 1.844, 19.501], ["Zr", 0.916, 3.689, 20.181], ["Si", 0.916, 1.844, 22.418], ["Si", 2.748, 3.689, 22.418]]}, "run_times": ["r²SCAN relaxation of a bulk crystal, in VASP, 4 runs (2 to 6 atoms): 14 to 250 s each on 16 vCPUs (AMD EPYC, Intel Xeon).", "r²SCAN bands of a bulk crystal, in VASP (6 atoms): 4,991 s on 32 vCPUs (AMD EPYC).", "PBEsol relaxation of a bulk crystal, in VASP, 4 runs (2 to 6 atoms): 5 to 274 s each on 16 vCPUs (AMD EPYC, Intel Xeon).", "PBEsol bands of a bulk crystal, in VASP (6 atoms): 1,603 s on 32 vCPUs (Intel Xeon).", "RPBE relaxation of a bulk crystal, in VASP, 4 runs (2 to 6 atoms): 10 to 218 s each on 16 vCPUs (AMD EPYC, Intel Xeon).", "RPBE bands of a bulk crystal, in VASP (6 atoms): 1,637 s on 32 vCPUs (AMD EPYC).", "PBEsol bands with spin–orbit coupling of a bulk crystal, in VASP (6 atoms): 8,973 s on 32 vCPUs (Intel Xeon).", "PBEsol relaxation of a film, in VASP, 2 runs (14 atoms): 331 to 833 s each on 16 vCPUs (AMD EPYC).", "r²SCAN relaxation of a film, in VASP (14 atoms): 2,631 s on 16 vCPUs (AMD EPYC).", "r²SCAN single point of a film, in VASP, 2 runs (14 atoms): 1,025 to 3,040 s each on 16 vCPUs (AMD EPYC, Intel Xeon).", "r²SCAN bands of a film, in VASP (14 atoms): 3,922 s on 16 vCPUs (AMD EPYC).", "r²SCAN single point of a bulk crystal, in VASP, 2 runs (2 to 6 atoms): 27 to 560 s each on 16 vCPUs (AMD EPYC).", "PBEsol bands of a film, in VASP (14 atoms): 2,229 s on 16 vCPUs (Intel Xeon).", "PBEsol single point of a bulk crystal, in VASP, 2 runs (2 to 6 atoms): 9 to 187 s each on 16 vCPUs (AMD EPYC, Intel Xeon).", "RPBE bands of a film, in VASP (14 atoms): 3,235 s on 16 vCPUs (Intel Xeon).", "RPBE single point of a bulk crystal, in VASP, 2 runs (2 to 6 atoms): 9 to 213 s each on 16 vCPUs (AMD EPYC).", "PBEsol bands with spin–orbit coupling of a film, in VASP (14 atoms): 14,011 s on 16 vCPUs (Intel Xeon)."]}